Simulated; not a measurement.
{"formula": "MgAl2O4", "space_group": "Fd-3m", "property": "a dopant's or impurity's charge states, levels and formation energy", "of": {"defect": "interstitial Ar"}, "series": ["Guests between the atoms in MgAl2O4 (Fd-3m)", "Ar between the atoms in different crystals"], "results": {"r²SCAN": {"method": {"name": "r²SCAN supercell at one k-point, searched from several starting structures in PBEsol, corrected for its size, and set against HSE06's band edges, with the energies of the states that are stable or nearly so from a larger supercell of 182 atoms", "program": "VASP 6.6.1 for the supercells and the alignment of the band edges, and our DFT code for the host's permittivities, gap in HSE06 and competing phases, with our own scripts for the search, the relaxations and the size correction", "known_error": "As it's run here, against 10 measured levels of interstitials (all in Si or Ge), this method was 0.08 eV off on average, or 7% of the gap (18% at worst), where guessing mid-gap is 27% off. Any that it didn't find in the gap (2) count as at its edge. That passed our mark. The tests of the method as it's run here weren't blind: the calculation, and our rules for which values count, were refined after results on those cases had been seen, though nothing was fitted to them. Formation energies were checked only for 8 interstitial 3d metals in Si, and were 0.43 eV (16%) from measured ones on average, and mostly too low.", "formation_energies": "They are VASP's, all lowered by 0.06 eV, which is our DFT code's difference from it on single points at a charge of 0, each with its own elements. That is because VASP's PAW files here are lighter. At a charge of +3 the shifted energy still lies about 0.11 eV above our DFT code's."}, "values": {"host_band_gap_in_HSE06_eV": 7.18, "stable_charges": [2, 1, 0], "further_charges_may_be_stable": true, "transition_levels": [{"charges": "+2/+1", "above_valence_band_eV": 2.74, "below_conduction_band_eV": 4.44}, {"charges": "+1/0", "above_valence_band_eV": 3.11, "below_conduction_band_eV": 4.07}], "formation_energy_with_fermi_level_at_valence_band_top_eV": {"+2": 3.63, "+1": 6.37, "0": 9.48}, "formation_energy_with_fermi_level_in_mid_gap_eV": 9.48, "growth_for_these_energies": {"favours_the_defect": "most", "chemical_potentials_from_elements_at_0_K_eV": {"Ar": 0.0}, "in_equilibrium_with": ["elemental Ar"]}, "unpaired_electrons": {"+2": 0, "+1": 1, "0": 0}, "capture_of_a_carrier": {"charge_before": 1, "captures": "electron", "zero_phonon_line_eV": 4.07, "relaxation_energy_eV": 1.92, "mean_phonon_energy_meV": 81, "huang_rhys_factor": 23.6, "classical_barrier_to_nonradiative_capture_eV": 0.6, "emission_peak_if_radiative_eV": 2.15, "emission_width_at_300_K_eV": 0.97}}, "bader_charges": {"method": "Bader's partition of r²SCAN's density in our DFT code, on VASP's structures and spins, in units of e. They are usually much smaller than formal charges.", "by_the_cell's_charge": {"+3": {"guest": -0.08, "nearest_neighbours": [{"element": "Mg", "count": 1, "mean_charge": 1.75, "in_the_perfect_crystal": 1.75}, {"element": "Al", "count": 3, "mean_charge": 2.59, "in_the_perfect_crystal": 2.59}, {"element": "O", "count": 13, "mean_charge": -1.54, "in_the_perfect_crystal": -1.73}]}, "+2": {"guest": -0.09, "nearest_neighbours": [{"element": "Mg", "count": 1, "mean_charge": 1.75, "in_the_perfect_crystal": 1.75}, {"element": "Al", "count": 3, "mean_charge": 2.59, "in_the_perfect_crystal": 2.59}, {"element": "O", "count": 12, "mean_charge": -1.65, "in_the_perfect_crystal": -1.73}]}, "+1": {"guest": -0.09, "nearest_neighbours": [{"element": "Mg", "count": 1, "mean_charge": 1.75, "in_the_perfect_crystal": 1.75}, {"element": "Al", "count": 3, "mean_charge": 2.58, "in_the_perfect_crystal": 2.59}, {"element": "O", "count": 9, "mean_charge": -1.69, "in_the_perfect_crystal": -1.73}]}, "0": {"guest": -0.1, "nearest_neighbours": [{"element": "Mg", "count": 1, "mean_charge": 1.75, "in_the_perfect_crystal": 1.75}, {"element": "Al", "count": 3, "mean_charge": 2.58, "in_the_perfect_crystal": 2.59}, {"element": "O", "count": 7, "mean_charge": -1.72, "in_the_perfect_crystal": -1.73}]}}}, "second_code": {"method": "Our DFT code repeated the stable states in r²SCAN as single points on VASP's structures and spins, with its own PAW files and its own energies of the elements. It then searched each for a lower electronic state, with the spin free and the atoms held. The structures, the band edges, any change in a larger supercell and any hydrogen-like estimate are taken from the first calculation, so those aren't checked.", "levels_above_valence_band": {"(+2/+1)": {"VASP_eV": 2.74, "dft_eV": 2.78, "difference_as_percent_of_the_gap": 0.6}, "(+1/0)": {"VASP_eV": 3.11, "dft_eV": 3.1, "difference_as_percent_of_the_gap": -0.2}}, "formation_energy_from_the_elements_in_mid_gap": {"VASP_eV": 9.54, "dft_eV": 9.48, "difference_as_percent": -0.6}, "search_by_charge": {"+3": "It found no state more than 0.05 eV lower.", "+2": "It found no state more than 0.05 eV lower.", "+1": "It found no state more than 0.05 eV lower.", "0": "It found no state more than 0.05 eV lower."}}, "g0w0": {"method": "Our DFT code ran G₀W₀ from r²SCAN, without spin–orbit coupling, on the host's own cell, with a k-mesh of 3×3×3, and on the defect's closed shells, with the supercell's 84 sites and one k-point. A closed shell's quasiparticle gives the level with the atoms held, and our own code corrects that for the cell's size, taking its charge as a point. VASP's energy of the relaxation that follows is added where an electron leaves, and subtracted where one arrives. A level that takes several electrons at once is the mean of its steps. These levels weren't converged in the cell's size or checked against measurements, and a d or f level can depend strongly on the functional from which G₀W₀ starts.", "host's_gap_eV": 8.76, "levels": {"(+2/+1)": {"r²SCAN's_level_as_percent_of_HSE06's_gap": 38, "G₀W₀'s_level_above_its_valence_band_eV": 3.54, "as_percent_of_its_gap": 40, "steps": [{"from_charge": 2, "to_charge": 1, "G₀W₀'s_level_with_the_atoms_held_eV": 7.09, "r²SCAN's_relaxation_energy_in_the_first_supercell_eV": 3.85, "change_in_a_larger_supercell_eV": 0.3}]}, "(+1/0)": {"r²SCAN's_level_as_percent_of_HSE06's_gap": 43, "G₀W₀'s_level_above_its_valence_band_eV": 3.44, "as_percent_of_its_gap": 39, "steps": [{"from_charge": 0, "to_charge": 1, "G₀W₀'s_level_with_the_atoms_held_eV": 1.87, "r²SCAN's_relaxation_energy_in_the_first_supercell_eV": 1.44, "change_in_a_larger_supercell_eV": 0.13}]}}}}, "HSE06": {"method": {"name": "HSE06 supercell at one k-point, with the atoms relaxed from where r²SCAN left them after a search in PBEsol, and also from where the other hybrid did, and corrected for its size, with r²SCAN's changes of energy in a larger supercell of 182 atoms", "program": "Our DFT code, after the semilocal runs in VASP 6.6.1, with our own scripts for the search, the relaxations and the size correction", "known_error": "As it's run here, against 9 measured levels of interstitials (all in Si or Ge), this method was 0.13 eV off on average, or 12% of the gap (28% at worst), where guessing mid-gap is 26% off. Any that it didn't find in the gap (2) count as at its edge. That missed our pass mark, since it lacked over a fifth of the levels. It gave no value for 1 more. The tests of the method as it's run here weren't blind: the calculation, and our rules for which values count, were refined after results on those cases had been seen, though nothing was fitted to them."}, "values": {"host_band_gap_eV": 7.18, "stable_charges": [2, 0], "further_charges_may_be_stable": true, "transition_levels": [{"charges": "+2/0", "above_valence_band_eV": 2.93, "below_conduction_band_eV": 4.26}]}}, "DD-RSH-CAM": {"method": {"name": "DD-RSH-CAM supercell at one k-point, with the atoms relaxed from where r²SCAN left them after a search in PBEsol, and also from where the other hybrid did, and corrected for its size, with r²SCAN's changes of energy in a larger supercell of 182 atoms", "program": "Our DFT code, after the semilocal runs in VASP 6.6.1, with our own scripts for the search, the relaxations and the size correction", "known_error": "As it's run here, against 9 measured levels of interstitials (all in Si or Ge), this method was 0.23 eV off on average, or 20% of the gap (54% at worst), and mostly too high, where guessing mid-gap is 26% off. Any that it didn't find in the gap (2) count as at its edge. That missed our pass mark, since it lacked over a fifth of the levels. It gave no value for 1 more. The tests of the method as it's run here weren't blind: the calculation, and our rules for which values count, were refined after results on those cases had been seen, though nothing was fitted to them."}, "values": {"host_band_gap_eV": 9.23, "stable_charges": null, "transition_levels": [{"charges": "+2/0", "above_valence_band_eV": null, "below_conduction_band_eV": null}, {"charges": "0/-2", "above_valence_band_eV": null, "below_conduction_band_eV": null}]}}}, "formation_energy_from_the_elements_in_mid_gap": {"about": "The guest comes from its element at 0 K, and any atom that it replaces returns to its own, so no compound limits their chemical potentials. The Fermi level is in the middle of HSE06's gap, and each method has its own lowest charge there. The elements have r²SCAN's structures and magnetic orders in each method, but for weak moments and moves worth under 0.05 eV, and any change that r²SCAN found in a larger supercell is added in each. Unless it's noted otherwise, the r²SCAN and rev-vdW-DF2 values are VASP's, shifted by our DFT code's difference from it on single points in r²SCAN. The HSE06 value comes from the same code and supercells as its levels, with no dispersion forces. The rev-vdW-DF2 value comes from single points in VASP on r²SCAN's structures and spins, at each charge within 0.5 eV of the lowest in r²SCAN. HSE06's and rev-vdW-DF2's formation energies haven't been checked against measurements.", "r²SCAN": {"program": "VASP, shifted towards our DFT code", "charge": 0, "energy_eV": 9.48}, "HSE06": {"program": "our DFT code", "charge": 0, "energy_eV": 9.59, "by_charge_with_fermi_level_at_valence_band_top_eV": {"+2": 3.74, "0": 9.59}}, "rev-vdW-DF2": {"program": "VASP, shifted towards our DFT code", "charge": 0, "energy_eV": 9.31}, "agreement": {"on_the_sign": "they agree", "spread_eV": 0.28, "spread_as_percent_of_the_mean_size": 3}}, "explaining_quantities": {"about": "These are for the first supercell, and the charges that came out stable, except those whose energy is only an estimate. Each functional relaxes from the last one's structure, and stops once it's predicted to gain under 8 meV more (16 in r²SCAN, after its first step), so distances may be a few hundredths of an Å off its own minimum, or still the last one's. One k-point can split bonds that should be equal, by as much as 6% for a soft centre in a narrow gap, and so a splitting of that size doesn't show a real distortion. A guest's move off its site may be false too. Orbitals are Kohn–Sham ones at the supercell's one k-point, which misses the band edges, and count from that functional's own valence-band top with no correction for the cell's charge, so they aren't transition levels. The nearest atoms needn't all be bonded.", "host_band_edges_on_r²SCAN's_structure_with_the_mean_potentials_aligned": {"r²SCAN": {"valence_band_top_eV": 0.0, "conduction_band_bottom_eV": 6.2}, "HSE06": {"valence_band_top_eV": -0.86, "conduction_band_bottom_eV": 6.32}}, "host_static_permittivity_in_r²SCAN_principal_values": [8.0, 8.0, 8.0], "r²SCAN": {"moments_and_shares": "within VASP's atomic spheres", "by_charge": {"+3": {"is_settled": false, "nearest_atoms_Å": {"Mg": [2.49], "Al": [2.53, 2.53, 2.61], "O": [2.75, 2.75, 2.76, 2.79, 2.87, 2.91, 2.93, 2.94]}, "largest_move_of_a_host_atom_Å": 2.84, "the_cell's_moment_μB": 1, "moment_on_the_guest_μB": 0.0, "highest_filled_orbital": {"eV": -0.06, "percent_on_the_guest": 0}, "lowest_empty_orbital": {"eV": 0.7, "percent_on_the_guest": 0}}, "+2": {"nearest_atoms_Å": {"Mg": [2.51], "Al": [2.53, 2.54, 2.59], "O": [2.67, 2.7, 2.71, 2.72, 2.88, 2.9, 2.92, 2.96]}, "largest_move_of_a_host_atom_Å": 3.19, "the_cell's_moment_μB": 0, "highest_filled_orbital": {"eV": 0.03, "percent_on_the_guest": 0}, "lowest_empty_orbital": {"eV": 4.72, "percent_on_the_guest": 1}}, "+1": {"nearest_atoms_Å": {"Mg": [2.45], "Al": [2.53, 2.61, 2.65], "O": [2.62, 2.63, 2.71, 2.72, 2.87, 2.89, 2.9, 2.97]}, "largest_move_of_a_host_atom_Å": 3.18, "the_cell's_moment_μB": 1, "moment_on_the_guest_μB": 0.0, "highest_filled_orbital": {"eV": 1.18, "percent_on_the_guest": 0}, "lowest_empty_orbital": {"eV": 3.11, "percent_on_the_guest": 0}}, "0": {"nearest_atoms_Å": {"Mg": [2.4], "Al": [2.49, 2.66, 2.73], "O": [2.54, 2.56, 2.71, 2.76, 2.82, 2.83, 2.87, 2.96]}, "largest_move_of_a_host_atom_Å": 3.19, "the_cell's_moment_μB": 0, "highest_filled_orbital": {"eV": 1.9, "percent_on_the_guest": 0}, "lowest_empty_orbital": {"eV": 6.91, "percent_on_the_guest": 2}}}}, "HSE06": {"moments_and_shares": "Hirshfeld's and Voronoi's, in our DFT code", "by_charge": {"+3": {"is_settled": false, "nearest_atoms_Å": {"Mg": [2.5], "Al": [2.52, 2.52, 2.63], "O": [2.76, 2.76, 2.76, 2.79, 2.87, 2.9, 2.92, 2.93]}, "largest_move_of_a_host_atom_Å": 2.82, "the_cell's_moment_μB": 1, "moment_on_the_guest_μB": 0.0, "highest_filled_orbital": {"eV": -0.07, "percent_on_the_guest": 0}, "lowest_empty_orbital": {"eV": 2.32, "percent_on_the_guest": 0}}, "+2": {"nearest_atoms_Å": {"Mg": [2.5], "Al": [2.53, 2.55, 2.58], "O": [2.67, 2.68, 2.7, 2.72, 2.88, 2.9, 2.94, 2.96]}, "largest_move_of_a_host_atom_Å": 3.19, "the_cell's_moment_μB": 0, "highest_filled_orbital": {"eV": 0.01, "percent_on_the_guest": 0}, "lowest_empty_orbital": {"eV": 7.5, "percent_on_the_guest": 3}}, "0": {"nearest_atoms_Å": {"Mg": [2.4], "Al": [2.49, 2.65, 2.72], "O": [2.53, 2.56, 2.72, 2.77, 2.82, 2.82, 2.87, 2.96]}, "largest_move_of_a_host_atom_Å": 3.19, "the_cell's_moment_μB": 0, "highest_filled_orbital": {"eV": 1.78, "percent_on_the_guest": 0}, "lowest_empty_orbital": {"eV": 7.9, "percent_on_the_guest": 1}}}}, "DD-RSH-CAM": {"moments_and_shares": "Hirshfeld's and Voronoi's, in our DFT code", "by_charge": {"+4": {"is_settled": false, "nearest_atoms_Å": {"O": [2.34, 2.61, 2.64, 2.73, 2.75, 2.78, 2.81, 2.82], "Al": [2.34, 2.48, 2.69], "Mg": [2.61]}, "largest_move_of_a_host_atom_Å": 2.26, "the_cell's_moment_μB": 0, "highest_filled_orbital": {"eV": 0.05, "percent_on_the_guest": 1}, "lowest_empty_orbital": {"eV": 8.81, "percent_on_the_guest": 0}}, "+3": {"is_settled": false, "nearest_atoms_Å": {"Mg": [2.48], "Al": [2.53, 2.53, 2.63], "O": [2.77, 2.77, 2.78, 2.79, 2.88, 2.9, 2.92, 2.93]}, "largest_move_of_a_host_atom_Å": 2.81, "the_cell's_moment_μB": 1, "moment_on_the_guest_μB": 0.0, "highest_filled_orbital": {"eV": -0.09, "percent_on_the_guest": 0}, "lowest_empty_orbital": {"eV": 5.25, "percent_on_the_guest": 0}}, "+2": {"is_settled": false, "nearest_atoms_Å": {"Mg": [2.46], "Al": [2.53, 2.55, 2.59], "O": [2.59, 2.65, 2.7, 2.74, 2.86, 2.88, 2.96, 2.96]}, "largest_move_of_a_host_atom_Å": 3.22, "the_cell's_moment_μB": 0, "highest_filled_orbital": {"eV": -0.01, "percent_on_the_guest": 0}, "lowest_empty_orbital": {"eV": 9.94, "percent_on_the_guest": 2}}, "0": {"is_settled": false, "nearest_atoms_Å": {"Mg": [2.39], "Al": [2.5, 2.66, 2.73], "O": [2.52, 2.57, 2.73, 2.78, 2.82, 2.82, 2.87, 2.97]}, "largest_move_of_a_host_atom_Å": 3.22, "the_cell's_moment_μB": 0, "highest_filled_orbital": {"eV": 1.69, "percent_on_the_guest": 1}, "lowest_empty_orbital": {"eV": 10.03, "percent_on_the_guest": 1}}, "-2": {"is_settled": false, "nearest_atoms_Å": {"Al": [2.24, 2.54], "O": [2.32, 2.4, 2.46, 2.57, 2.67], "Mg": [2.44]}, "largest_move_of_a_host_atom_Å": 1.1, "the_cell's_moment_μB": 0, "highest_filled_orbital": {"percent_on_the_guest": 2}, "lowest_empty_orbital": {"eV": 10.06, "percent_on_the_guest": 4}}}}}, "structure": {"host": {"relaxed_in": "r²SCAN", "relaxed_by": "our DFT code", "origin_choice": 2, "cell": {"a": 8.085}, "sites": [["Mg", "8a", 0.125, 0.125, 0.125], ["Al", "16d", 0.5, 0.5, 0.5], ["O", "32e", 0.2636, 0.2636, 0.2636]], "starting_structure": "a measured one from the Crystallography Open Database"}, "defect_in_r²SCAN": {"supercell_vectors_Å": [[-8.085, -4.042, 4.042], [-4.042, 4.042, 8.085], [-4.042, 8.085, -4.042]], "the_16_nearest_atoms_from_the_guest_by_charge_Å": {"+3, not settled": [["Mg", -1.39, -1.43, 1.5], ["Al", 0.31, 2.5, -0.2], ["Al", 2.52, 0.19, -0.17], ["Al", 0.48, 0.28, -2.55], ["O", -1.9, -1.98, -0.29], ["O", -1.9, 0.37, 1.96], ["O", 0.41, -1.92, 1.95], ["O", 0.11, -1.53, -2.33], ["O", -1.57, 2.4, -0.1], ["O", 0.18, 2.37, 1.68], ["O", -1.42, 0.76, -2.45], ["O", 2.42, -1.67, -0.1], ["O", 2.42, 0.12, 1.69], ["O", -2.25, -0.16, -1.92], ["O", 0.45, 2.1, -2.06], ["O", 2.15, 2.04, -0.26]], "+2": [["Mg", 1.43, -1.47, 1.45], ["Al", -0.17, 2.52, -0.16], ["Al", -0.28, 0.3, -2.51], ["Al", -2.57, 0.16, -0.21], ["O", 1.86, -1.87, -0.41], ["O", -1.94, 1.85, 0.23], ["O", -0.43, -1.89, 1.89], ["O", 1.89, 0.37, 1.92], ["O", -0.2, -1.57, -2.41], ["O", 1.58, 0.18, -2.42], ["O", 1.66, 2.4, -0.1], ["O", -0.36, 2.13, -2.03], ["O", -2.46, -1.65, -0.15], ["O", -2.15, 0.44, -2.01], ["O", -2.46, 0.08, 1.68], ["O", -0.07, 2.44, 1.73]], "+1": [["Mg", 1.37, -1.43, 1.44], ["Al", -0.31, 0.31, -2.49], ["Al", -2.6, 0.17, -0.14], ["O", -1.93, 1.72, 0.39], ["O", 1.84, -1.82, -0.44], ["Al", -0.38, 2.62, -0.14], ["O", 1.85, 0.4, 1.94], ["O", -0.5, -1.85, 1.93], ["O", -0.23, -1.56, -2.4], ["O", 1.56, 0.2, -2.42], ["O", 1.55, 2.44, -0.08], ["O", -0.38, 2.12, -2.05], ["O", -2.18, 0.43, -1.98], ["O", -2.5, -1.64, -0.1], ["O", -0.11, 2.53, 1.79], ["O", -2.58, 0.02, 1.81]], "0": [["Mg", 1.29, -1.4, 1.47], ["Al", -0.39, 0.34, -2.44], ["O", -1.87, 1.6, 0.6], ["O", 1.8, -1.78, -0.42], ["Al", -2.65, 0.2, 0.0], ["O", 1.78, 0.42, 2.0], ["Al", -0.55, 2.67, -0.05], ["O", -0.59, -1.81, 2.0], ["O", 1.49, 0.21, -2.39], ["O", -0.3, -1.53, -2.35], ["O", 1.45, 2.48, -0.01], ["O", -0.43, 2.12, -2.02], ["O", -2.25, 0.46, -1.89], ["O", -2.57, -1.61, 0.0], ["Mg", 2.53, 1.27, -1.12], ["Mg", -1.35, -2.64, -1.14]]}}}, "notes": {"on all the methods": ["Charges from +4 to −4 were calculated, in a supercell of 84 atoms whose images lie 9.9 Å apart. There, at one mean-value k-point, away from Γ, VASP relaxed 153 defect structures with PBEsol, and then, with r²SCAN, the best at each charge that the defect held. A relaxation stops, often at its first step in the second functional, once it is predicted to gain under 4 meV more in the first or 8 meV in the second (16 after its first step), and that gain is counted. One that runs out of steps may have up to 50 meV left. The size correction (after Kumagai and Oba) uses a static permittivity of 8.0. Of the structures in PBEsol, 108 began from random places, at charges of +4, +3, +2, +1 and 0, and 17 of these came to no usable end. An earlier best structure at each such charge was also relaxed further in PBEsol, towards a tolerance of 0.2 meV. Where PBEsol left other forms near the best there, the lowest few were relaxed in r²SCAN too. Last, one in PBEsol began from the best structure of a nearby charge. That stage, with its finds carried to nearby charges, lowered the first supercell's own state by 0.87 eV at +4 and 0.08 eV at +3.", "Only its likeliest places and some random ones were calculated, so a lower one may have been missed.", "A guest that takes a host atom's site, and leaves that atom between the others, can count as this defect too, but the search often misses such forms. The values aren't compared with those of the two as separate defects, which may cost less.", "At a charge of 0 the larger supercell changed the energy by far more than is usual, so the two cells may have relaxed to different structures, and the energies and levels there are less sure.", "Only the nearest neighbours are listed, so longer bonds may be left out.", "Every value leaves out spin–orbit coupling, which in r²SCAN hardly changes the host's gap.", "The host was relaxed with its symmetry kept. On a coarser k-mesh that both codes took, VASP's gap with the supercell's PAW files differs from our DFT code's in HSE06 by −0.018 eV (−0.3%), and in DD-RSH-CAM by −0.079 eV (−0.9%). The conduction-band bottom is set by our DFT code's gap, so depths below it from VASP's cells would change by as much against VASP's own.", "DD-RSH-CAM's share of exact exchange comes from the electronic permittivity in r²SCAN, and wasn't made self-consistent. Fitted to the screening in the random-phase approximation on r²SCAN's bands, its inverse range is 1.50 Å⁻¹.", "The search can still miss a lower structure. In 91 settled defects of a random sample, twelve further random starting structures at each charge that they held lowered the least energy at some Fermi level by over 0.1 eV in 11, in r²SCAN's first supercell. The median of those falls was 0.4 eV (17% of the gap), and the largest 1.9 eV. Counting unstable charges too, 27 of 424 states fell by over 0.1 eV. This record's search had one more round than was tested there, and how often that still misses a structure wasn't measured.", "At a charge of +3, the search's last stage replaced its earlier state, for a gain of under 0.5 eV. That earlier state could still be the lower in a larger supercell or a hybrid.", "To scale any error here, 0.1 eV is 1.4% of this crystal's gap in HSE06. The tests and other runs of ours that the methods' notes cite mostly used earlier builds of the programs."], "on r²SCAN": ["Where this defect is positive, the Ar atom itself probably stays neutral, and the carriers lie mostly on the host's atoms, so those levels aren't Ar's own. It wasn't tested whether the same distortion would hold them without the Ar, and no barrier to it was calculated.", "Aligned by the mean electrostatic potential, HSE06's valence-band top lies 0.86 eV below r²SCAN's, and its conduction-band bottom 0.11 eV above r²SCAN's, whose gap is 6.20 eV with the supercell's settings. Unless it is said below, a deep level stays put while those edges move, so its depth changes by that edge's shift.", "With r²SCAN, VASP also relaxed the states that are stable or nearly so in a larger supercell, of 182 atoms whose images lie 12.8 Å apart, and corrected them likewise. That changed their energies by −0.18 eV at +3, +0.05 eV at +2, +0.35 eV at +1 and +0.48 eV at 0. The results include those changes, while the structures and the relaxation that follows a capture are the first cell's. Any other charge takes the change of the nearest one that was repeated. Counting from the valence-band top, the first cell alone gave (+3/+2) at 0.17 eV; (+2/+1) at 2.44 eV; (+1/0) at 2.98 eV. Not all of that is settled. A still larger cell might move (+3/+2), (+2/+1), (+1/0) and the formation energy by up to as much again, either way.", "At a charge of 0, it has 1 Mg at 2.40 Å, 3 Al at 2.49 to 2.73 Å and 7 O at 2.54 to 2.87 Å, and one O atom has moved 3.2 Å off its site. At a charge of +1, with one unpaired electron and 80% of the atoms' spin on two O, it has 1 Mg at 2.45 Å, 3 Al at 2.53 to 2.65 Å and 9 O at 2.62 to 2.98 Å, and 2 O atoms have moved 2.5 to 3.2 Å away from it. At a charge of +2, it has 1 Mg at 2.51 Å, 3 Al at 2.53 to 2.59 Å and 12 O at 2.67 to 2.99 Å, and 2 O atoms have moved 2.7 to 3.2 Å away from it, and two O have formed a bond of 1.51 Å. At a charge of +3, with one unpaired electron and 70% of the atoms' spin on two O, it has 1 Mg at 2.49 Å, 3 Al at 2.53 to 2.61 Å and 13 O at 2.75 to 3.03 Å, and one O atom has moved 2.8 Å away from it, and two O have formed a bond of 1.35 Å.", "At a charge of +1 the defect can capture an electron from the conduction-band bottom, which frees 4.07 eV. The atoms then move, by 2.1 amu^½ Å in mass-weighted distance, and give 1.92 eV to phonons, so the emission peaks at 2.15 eV. Of that relaxation, 0.39 eV is the correction for the cell's size, mostly for the ions' polarisation beyond it. The motion and its forces are only those within the cell. By the forces that set off that motion, the phonons' mean energy is 81 meV, and so the Huang–Rhys factor is 24. That makes the band 0.93 eV wide at half its height in the cold, and 0.97 eV at 300 K. The two states' parabolas cross 0.60 eV up, which is the classical barrier to capture without light. Any error in HSE06's gap passes into these energies. Stiff modes rule the phonons' mean energy, so the Huang–Rhys factor is a lower bound. In our tests of an earlier version of this method in GaN, emission peaks were 0.15 to 0.9 eV too low, or 4 to 26% of its gap.", "At a charge of +3 the last hole lies on the host, is repelled by the defect, and is bound by less than the valence-band top moves from r²SCAN to HSE06, so that charge isn't counted. At a charge of −4 the atoms that have moved form a chain of bonds from the defect to its own image, and that structure has no energy from a larger supercell. In r²SCAN, 58 other states with such a chain rose in one by a median of 0.4 eV (6% of the gap) more than is usual for their crystal and charge, so the energy and levels at that charge aren't settled. Whether a charge more positive than +2 is stable isn't known, since that turns on an energy that this method can't give.", "These numbers aren't settled, and are only for information. With the Fermi level at the valence-band top, the formation energy came out at 4.64 eV at a charge of +4, 3.23 eV at +3 and 40.78 eV at −4. Counted from the valence-band top, the runs put the level (+3/+2) at 0.39 eV.", "With the Fermi level at the valence-band top, the formation energy is 26.41 eV at a charge of −2 and 32.80 eV at −3. By these runs those charges are never stable, and in a larger cell the defect may not keep them.", "HSE06 often makes so wide a gap too narrow, by a few tenths of an eV or, in the widest, by over 2 eV, so levels may lie further from one edge or both than is given, and one just inside the true gap may be missed. The edges' error also passes into the formation energies of charged states, and of those with a shallow or localised carrier.", "At a charge of +2, some of the holes are in a bond between the host's own O atoms. In r²SCAN the lowest such bond that we found in the perfect crystal, calculated likewise, has its own level (+2/0) 0.04 eV below the valence-band top. To move two of the defect's holes into one far away would cost 5.93 eV at +2.", "The chemical potentials rest on energies at 0 K in r²SCAN, by our DFT code, of the elements, the host and any competing phases, each relaxed within its symmetry and searched for lower magnetic states in small cells. Those phases were picked from lists of known and predicted crystals by earlier calculations and learned potentials' estimates, so one may have been missed. Unmeasured cells that seem to be only the host with a little of the guest weren't counted.", "Between the charges +3 and +2 this Ar's Bader charge changes by only 0.01 e, so the carriers that make that difference probably lie mostly on the host's atoms.", "Between the charges +2 and +1 this Ar's Bader charge changes by only 0.01 e, so the carriers that make that difference probably lie mostly on the host's atoms.", "Between the charges +1 and 0 this Ar's Bader charge changes by only 0.01 e, so the carriers that make that difference probably lie mostly on the host's atoms.", "At a charge of +3, +2 and +1 it has in effect taken one O's site in the first supercell, so the atom without a site is the host's."], "on HSE06": ["Where this defect is positive, the Ar atom itself probably stays neutral, and the carriers lie mostly on the host's atoms, so those levels aren't Ar's own. It wasn't tested whether the same distortion would hold them without the Ar, and no barrier to it was calculated.", "Our DFT code then relaxed the perfect cell and ten of the defect's structures in HSE06, on the same lattice. The perfect cell's atoms hardly moved. The valence-band top and the gap of 7.18 eV are HSE06's by our DFT code for the crystal's own cell, whose atoms were relaxed likewise, but on a k-mesh and with its symmetry kept. That hardly changed the gap.", "A charge of +3 isn't counted, since in r²SCAN the last carrier at +3 lies on the host, and is repelled by the defect.", "At each structure's end our DFT code searched for a lower electronic state, with the net spin free. The atoms were held in that search, so it can miss a state that is lower only once they have moved. For the states that count it found none more than 0.03 eV lower.", "At a charge of +2 the defect was also relaxed from the structure and spin that it has in DD-RSH-CAM, which gave no clearly lower state that it holds tightly. At a charge of −2 the defect was also relaxed from the structure and spin that it has in DD-RSH-CAM, which gave the state that counts, whose gain on relaxing is from there.", "With r²SCAN, VASP also relaxed the states that are stable or nearly so in a larger supercell, of 182 atoms whose images lie 12.8 Å apart, and corrected them likewise. That changed their energies by −0.18 eV at +3, +0.05 eV at +2, +0.35 eV at +1 and +0.48 eV at 0. HSE06 wasn't run in that cell, and its energies at those charges are given the same changes. A still larger cell might move a level by up to as much again, either way. Any other charge takes the change of the nearest one that was repeated.", "As the Fermi level rises through the gap, the defect's charge seems to go from +3 to +2, then 0. (+3/+2) isn't settled, and came out 0.31 eV above the valence-band top and 6.87 eV below the conduction-band bottom. (+2/0) lies 2.93 eV above the valence-band top and 4.26 eV below the conduction-band bottom. It takes more than one electron at once, but there the charge +1 lies 0.05 eV higher, so near that a negative U isn't shown. No negative state was found to be stable in the gap (though the crossing (0/−2) lies only 0.27 eV inside the conduction band).", "Counting from the valence-band top, the study from r²SCAN's energies, in the same gap, has (+3/+2) at 0.39 eV; (+2/+1) at 2.74 eV; (+1/0) at 3.11 eV. Not all of that study's levels are settled.", "At a charge of 0, it has 1 Mg at 2.40 Å, 3 Al at 2.49 to 2.72 Å and 7 O at 2.53 to 2.87 Å, and one O atom has moved 3.2 Å off its site. At a charge of +2, it has 1 Mg at 2.50 Å, 3 Al at 2.53 to 2.58 Å and 12 O at 2.67 to 3.00 Å, and 2 O atoms have moved 2.7 to 3.2 Å away from it, and two O have formed a bond of 1.43 Å. At a charge of +3, with one unpaired electron and 82% of the atoms' spin on two O, it has 1 Mg at 2.50 Å, 3 Al at 2.52 to 2.63 Å and 13 O at 2.76 to 3.03 Å, and one O atom has moved 2.8 Å away from it, and two O have formed a bond of 1.30 Å.", "At a charge of −2 it can rearrange, but the best such structure that was found misses being stable by 0.55 eV where it comes nearest: it has 2 Al at 2.23 to 2.54 Å, 5 O at 2.32 to 2.66 Å and 2 Mg at 2.43 to 2.91 Å, and one Al atom has moved 1.1 Å away from it.", "The defect's own relaxation in HSE06 gained 0.13 eV at +4, 0.08 eV at +3, 0.09 eV at +2, 0.01 eV at +1, 0.01 eV at 0, 0.04 eV at −2, 0.01 eV at −3 and 0.02 eV at −4.", "The following capture's numbers are only for information, and aren't settled, since one of its two states isn't counted as stable. At a charge of +2 the defect can capture an electron from the conduction-band bottom, which frees 4.21 eV. The atoms then move, by 2.9 amu^½ Å in mass-weighted distance, and give 4.69 eV to phonons, which is more than that, so it gives off no light. That relaxation includes its change of +0.07 eV from the first supercell to the larger one in r²SCAN, since that cell changed the two charges' energies unequally. Of the first supercell's 4.62 eV, 0.38 eV is the correction for the cell's size, mostly for the ions' polarisation beyond it. The motion and its forces are only those within the cell. By the forces that set off that motion, the phonons' mean energy is 67 meV, and so the Huang–Rhys factor is 70. The two states' parabolas cross 0.01 eV up, which is the classical barrier to capture without light. Any error in HSE06's gap passes into these energies. This capture is at the level (+2/+1), 2.98 eV above the valence-band top and 4.21 eV below the conduction-band bottom. That isn't among the levels above, since the state at a charge of +1 misses being stable by 0.05 eV where it comes nearest. In that state, with one unpaired electron and 83% of the atoms' spin on two O, it has 1 Mg at 2.46 Å, 3 Al at 2.53 to 2.64 Å and 10 O at 2.62 to 2.99 Å, and 2 O atoms have moved 2.5 to 3.2 Å away from it.", "HSE06 often makes so wide a gap too narrow, by a few tenths of an eV or, in the widest, by over 2 eV, so levels may lie further from one edge or both than is given, and one just inside the true gap may be missed.", "The search can miss holes that are trapped on separate anions, and the hybrid was given a further start for them only where its notes say so, on one choice of atoms. So a state with several holes may lie lower than any here, by some tenths of an eV or more, which would move or add levels on the valence band's side.", "At a charge of +2, some of the holes are in a bond between the host's own O atoms. In HSE06 the lowest such bond that we found in the perfect crystal, calculated likewise, has its own level (+2/0) 0.03 eV above the valence-band top. To move two of the defect's holes into one far away would cost 5.80 eV at +2.", "At a charge of +3 and +2 it has in effect taken one O's site in the first supercell, so the atom without a site is the host's."], "on DD-RSH-CAM": ["Where this defect is positive or negative, the Ar atom itself probably stays neutral, and the carriers lie mostly on the host's atoms, so those levels aren't Ar's own. It wasn't tested whether the same distortion would hold them without the Ar, and no barrier to it was calculated.", "Our DFT code then relaxed the perfect cell and nine of the defect's structures in DD-RSH-CAM, on the same lattice. The perfect cell's atoms moved by up to 0.01 Å, which gained 0.05 eV, and the defect's structures were given the same moves beforehand. The valence-band top and the gap of 9.24 eV are DD-RSH-CAM's by our DFT code for the crystal's own cell, whose atoms were relaxed likewise, but on a k-mesh and with its symmetry kept. That narrowed the gap by 0.02 eV. DD-RSH-CAM's share of exact exchange falls from 100% at short range to 34% at long range, which is the inverse of the crystal's electronic permittivity, and is half way between at 0.3 Å.", "A charge of +4 or +3 isn't counted, since in r²SCAN the last carrier at +3 lies on the host, and is repelled by the defect.", "At each structure's end our DFT code searched for a lower electronic state, with the net spin free. The atoms were held in that search, so it can miss a state that is lower only once they have moved. For the states that count it found none more than 0.03 eV lower.", "At a charge of +2 the defect was also relaxed from the structure and spin that it has in HSE06, which gave no clearly lower state that it holds tightly.", "With r²SCAN, VASP also relaxed the states that are stable or nearly so in a larger supercell, of 182 atoms whose images lie 12.8 Å apart, and corrected them likewise. That changed their energies by −0.18 eV at +3, +0.05 eV at +2, +0.35 eV at +1 and +0.48 eV at 0. DD-RSH-CAM wasn't run in that cell, and its energies at those charges are given the same changes. A still larger cell might move a level by up to as much again, either way. Any other charge takes the change of the nearest one that was repeated.", "As the Fermi level rises through the gap, the defect's charge seems to go from +4 to +3, then +2, then 0, then −2. (+4/+3) isn't settled, and came out 0.18 eV above the valence-band top and 9.06 eV below the conduction-band bottom. (+3/+2) isn't settled, and came out 1.65 eV above the valence-band top and 7.58 eV below the conduction-band bottom. (+2/0) isn't settled, and came out 4.39 eV above the valence-band top and 4.85 eV below the conduction-band bottom. It takes more than one electron at once (negative U), and there the charge +1 lies 0.11 eV higher. (0/−2) isn't settled: at a charge of −1, its hole might trap itself in so polar a crystal, and no distortion that would trap it was calculated. Whatever that state's energy, the charges 0 and −2 cross 8.94 eV above the valence-band top and 0.30 eV below the conduction-band bottom. The charge of 0 may not be stable at all, since the state at a charge of −1 may lie lower.", "Counting from the valence-band top, the study from r²SCAN's energies, in HSE06's gap of 7.2 eV, has (+3/+2) at 0.39 eV; (+2/+1) at 2.74 eV; (+1/0) at 3.11 eV. That puts (+3/+2) 6.79 eV, (+2/+1) 4.44 eV and (+1/0) 4.07 eV below HSE06's conduction-band bottom. Not all of that study's levels are settled.", "At a charge of 0, it has 1 Mg at 2.39 Å, 3 Al at 2.50 to 2.73 Å and 7 O at 2.52 to 2.87 Å, and one O atom has moved 3.2 Å off its site. At a charge of +2, it has 1 Mg at 2.46 Å, 3 Al at 2.53 to 2.59 Å and 10 O at 2.59 to 3.00 Å, and 2 O atoms have moved 2.7 to 3.2 Å away from it, and two O have formed a bond of 1.41 Å. At a charge of −2, it has 2 Al at 2.24 to 2.54 Å, 5 O at 2.32 to 2.67 Å and 2 Mg at 2.44 to 2.89 Å, and one Al atom has moved 1.1 Å away from it. At a charge of +3, with one unpaired electron and 88% of the atoms' spin on two O, it has 1 Mg at 2.48 Å, 3 Al at 2.53 to 2.63 Å and 13 O at 2.77 to 3.02 Å, and one O atom has moved 2.8 Å away from it, and two O have formed a bond of 1.28 Å. At a charge of +4, it has 3 Al at 2.34 to 2.69 Å, 8 O at 2.34 to 2.82 Å and 2 Mg at 2.61 to 3.00 Å, and one O atom has moved 2.3 Å away from it, and two O have formed a bond of 1.39 Å.", "At a charge of −4 it can rearrange, but the best such structure that was found misses being stable by 0.23 eV where it comes nearest: it has 6 O at 2.38 to 2.85 Å, 2 Al at 2.43 to 2.78 Å and 2 Mg at 2.66 to 2.77 Å, and one Al atom has moved 1.7 Å away from it.", "The defect's own relaxation in DD-RSH-CAM gained 0.34 eV at +4, 0.24 eV at +3, 0.26 eV at +2, 0.06 eV at +1, 0.04 eV at 0, 1.94 eV at −2, 0.07 eV at −3 and 0.08 eV at −4.", "The following capture's numbers are only for information, and aren't settled, since one of its two states isn't counted as stable. At a charge of +2 the defect can capture an electron from the conduction-band bottom, which frees 4.74 eV. Its luminescence isn't settled, since with the atoms held the charge of +1 didn't stay on the defect, so these numbers are only for information. Of that relaxation, 0.37 eV is the correction for the cell's size, mostly for the ions' polarisation beyond it. The motion and its forces are only those within the cell. The two states' parabolas cross 0.00 eV up, which is the classical barrier to capture without light. Any error in DD-RSH-CAM's gap passes into these energies. This capture is at the level (+2/+1), 4.50 eV above the valence-band top and 4.74 eV below the conduction-band bottom. That isn't among the levels above, since the state at a charge of +1 misses being stable by 0.11 eV where it comes nearest. In that state, with one unpaired electron and 87% of the atoms' spin on two O, it has 1 Mg at 2.44 Å, 3 Al at 2.54 to 2.65 Å and 8 O at 2.61 to 2.98 Å, and 2 O atoms have moved 2.5 to 3.2 Å off their sites.", "That near the valence-band top, and at so high a charge, (+4/+3) may not lie in the gap at all, given the error of the correction for the cell's size.", "In our tests on oxides of Zn, Cd or main-group metals, DD-RSH-CAM's gap was usually wider than the measured one, in nine of them by 0.7 eV on average. So this gap may be too wide, and levels may lie nearer one edge or both than is given.", "The search can miss holes that are trapped on separate anions, and the hybrid was given a further start for them only where its notes say so, on one choice of atoms. So a state with several holes may lie lower than any here, by some tenths of an eV or more, which would move or add levels on the valence band's side.", "At a charge of +2, some of the holes are in a bond between the host's own O atoms. In DD-RSH-CAM the lowest such bond that we found in the perfect crystal, calculated likewise, has its own level (+2/0) 1.51 eV above the valence-band top.", "At a charge of +4 and +3 it has in effect taken one O's site in the first supercell, so the atom without a site is the host's."]}, "run_times": ["HSE06 single point, with a search for lower states, in our DFT code, 2 runs (84 to 85 atoms): 163 to 449 s each on 8 vCPUs (AMD EPYC, Intel Xeon).", "HSE06 relaxation, with a search for lower states, in our DFT code, 11 runs (84 to 85 atoms): 75 to 854 s each on 8 vCPUs (AMD EPYC, Intel Xeon).", "HSE06 band edges of the host in our DFT code (14 atoms): 12 s on 16 vCPUs (AMD EPYC).", "HSE06 relaxation of the host's own cell in our DFT code (14 atoms): 20 s on 8 vCPUs (AMD EPYC).", "HSE06 band edges of the host in our DFT code (14 atoms): 80 s on 8 vCPUs (Intel Xeon).", "DD-RSH-CAM single point, with a search for lower states, in our DFT code, 2 runs (84 to 85 atoms): 335 to 487 s each on 8 vCPUs (AMD EPYC).", "DD-RSH-CAM relaxation, with a search for lower states, in our DFT code, 11 runs (84 to 85 atoms): 305 to 3,395 s each on 8 vCPUs (AMD EPYC, Intel Xeon).", "DD-RSH-CAM band edges of the host in our DFT code (14 atoms): 18 s on 16 vCPUs (AMD EPYC).", "DD-RSH-CAM relaxation of the host's own cell in our DFT code (14 atoms): 108 s on 8 vCPUs (Intel Xeon).", "DD-RSH-CAM band edges of the host in our DFT code (14 atoms): 52 s on 8 vCPUs (AMD EPYC).", "HSE06 single point of a reference in our DFT code (1 atoms): 6 s on 8 vCPUs (AMD EPYC).", "r²SCAN single point, with a search for lower states, in our DFT code, 5 runs (84 to 85 atoms): 33 to 108 s each on 8 vCPUs (AMD EPYC, Intel Xeon).", "r²SCAN single point of a reference in our DFT code (1 atoms): 6 s on 8 vCPUs (Intel Xeon).", "G₀W₀ of the host in our DFT code (14 atoms): 7 s on 16 vCPUs (AMD EPYC).", "G₀W₀ of a doped supercell in our DFT code, 2 runs (85 atoms): 149 to 151 s each on 16 vCPUs (Intel Xeon)."]}